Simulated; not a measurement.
{"formula": "WMo2Te2Se4", "space_group": "P3m1", "property": "refractive index and optical absorption", "method": {"name": "r²SCAN+rVV10 by independent particles, moved to HSE06's gap, without excitons, local fields, phonons or spin–orbit coupling", "program": "dft", "known_error": "In our tests on 54 crystals with direct gaps over 1.2 eV, it missed the refractive index measured below the gap by 3% on average, while Abbe numbers were about a quarter too high, and absorption near the edge was often only half the measured."}, "notes": ["Local fields would lower the index and the absorption most for light polarised perpendicular to its layers. In our tests on four layered semiconductors, that index less the one within the layers was 0.2 to 0.6 too high, so a large birefringence may be half the real one, and a small one many times too small or of the wrong sign. If p, d or f levels of W and Te form a band edge, spin–orbit coupling mixes them, which can brighten a weak or forbidden transition, though not one that parity forbids, and can shrink the spread between polarisations.", "The remaining notes are on the crystal's structure and ground state.", "Without spin–orbit coupling, a narrow gap in r²SCAN+rVV10 of a compound of Sb, Te, Hg or Tl can be too wide as well as too narrow."], "caution": "Some of these results are doubtful; see the notes after them.", "structure": {"cell": {"a": 3.375, "c": 20.897}, "sites": [["W", "1a", 0, 0, 0], ["Mo", "1b", "1/3", "2/3", 0.3109], ["Mo", "1b", "1/3", "2/3", 0.6703], ["Te", "1a", 0, 0, 0.5813], ["Te", "1a", 0, 0, 0.7593], ["Se", "1a", 0, 0, 0.2327], ["Se", "1a", 0, 0, 0.3891], ["Se", "1b", "1/3", "2/3", 0.0784], ["Se", "1b", "1/3", "2/3", 0.9215]], "relaxed_in": "r²SCAN+rVV10", "starting_structure": "a calculated one from the Alexandria database"}, "values": {"refractive_index_at_long_wavelengths": 3.65, "electronic_permittivity": 13.3, "refractive_index_at_589_nm": 4.17, "refractive_index_at_589_nm_by_polarisation": {"across c": 4.53, "along c": 3.47}, "birefringence_at_long_wavelengths": 0.833, "birefringence_at_589_nm": 1.053, "abbe_number": null, "onset_of_direct_absorption_at_1_per_μm_eV": 1.56, "onset_above_band_gap_eV": 0.7, "onset_of_direct_absorption_at_10_per_μm_eV": 1.7, "direct_absorption_at_589_nm_per_μm": 25, "efficiency_of_an_ideal_solar_cell_0.5_μm_thick_by_direct_absorption_percent": 14.5}, "ground_state": {"method": "r²SCAN+rVV10", "program": "dft", "energy_above_hull_meV_per_atom": 39, "magnetic_order": "none"}, "notes_on_the_results": {"notes": ["Every transition is moved up by 0.29 eV, which makes the least direct gap 0.95 eV, as in HSE06. The band gap in HSE06 is 0.86 eV, and without phonons nothing is absorbed between the two.", "The transition across r²SCAN+rVV10's least direct gap, at H, is forbidden or nearly so: its Kane energy 2|p|²/m is under 0.01 eV. The first transition at that point whose mean Kane energy is 1 eV or more lies 0.72 eV higher.", "Direct absorption that is under 1 per μm, but can still matter in a thick piece, begins at the least direct gap of 0.95 eV.", "Some polarisation reaches 1 per μm at 1.55 eV, and at 1.87 eV all of them do, a spread of 0.32 eV. By axis, it is first reached at 1.55 eV across c and 1.87 eV along c.", "Up to 8 eV, the mean ε₂, smoothed by 0.1 eV, has peaks of 10 at 2.1 eV, 15 at 3.2 eV and 15 at 4.9 eV.", "Light of 589 nm lies above the direct gap, so the index there is the real part of a complex one, which we haven't tested and which can change fast with the wavelength. The mean index doesn't rise from 656 nm to 486, where it is 4.60 and 4.29, so it has no Abbe number.", "Sunlight (AM1.5G) offers 52.2 mA/cm² above the band gap of 0.86 eV, of which a film 500 nm thick on a mirror, with no reflection at its front, absorbs 28.5 by direct transitions. With only the radiative loss of a perfect absorber with that gap, a film's efficiency would be 14.5%.", "Spin–orbit coupling, which is left out, narrows the least direct gap by 0.19 eV, and may move the onsets by as much.", "The onsets share the error of HSE06's gap. In our tests on 27 semiconductors to which it gave under 1 eV, HSE06 missed the measured gap by 0.2 eV on average."]}, "run_times": {"this_property": ["HSE06 single point with band energies (9 atoms, 144 k-points, bands at 4 k-points): 63 s on 16 vCPUs (AMD EPYC).", "HSE06 single point (9 atoms, 144 k-points): 33 s on 16 vCPUs (AMD EPYC).", "r²SCAN+rVV10 single point with independent-particle optics (9 atoms, 225 k-points, 123 bands, k·p interpolation between the k-points): 61 s on 4 vCPUs (AMD EPYC).", "r²SCAN+rVV10 single point with independent-particle optics (9 atoms, 225 k-points, 1 k-point for the optics, 29 empty bands): 55 s on 4 vCPUs (AMD EPYC).", "Together these used 33 vCPU-minutes."]}}